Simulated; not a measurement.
{"formula": "Pb4Zr3TiO12", "space_group": "P1", "property": "relaxed structure and formation energy", "method": {"name": "r²SCAN", "program": "dft", "known_error": "On oxides and halides in our tests, it missed measured formation enthalpies by 0.07 eV per atom and volumes by 1% on average. Its competing phases and elements may have used any of our builds. Put on one zero, their energies agreed within 0.13 meV per atom in nine of ten, but about one magnetic run in fifty ended in another state."}, "notes": ["A learned potential took the relaxation's first steps, and DFT finished it. No distortion of lower symmetry was looked for, except any that an order of spins or orbitals brings, so the crystal may be unstable against one.", "The values with spin–orbit coupling rest on a further run, with no atom moved. All the others leave it out. In our tests on four compounds of Pb, formation energies lay 0.12 eV per atom below measured enthalpies on average without the coupling, and 0.03 below with it.", "The hull is built from a list of measured and predicted phases of these elements, in the same method. Most of those were relaxed by a learned potential and then loosely by DFT, which in a few left the potential's cell as it was.", "In our tests the cohesive energies of 22 transition metals missed by 0.4 eV per atom on average, and a compound carries its elements' errors in proportion.", "Without spin–orbit coupling, which lowers free atoms of Tl, Pb, Bi and Po, the cohesive energy is too high.", "A label such as Pb1 counts that element's sites, in the structure's order.", "The formation energy is relative to fcc Pb, ω-Zr (lower in r²SCAN than its usual form), ω-Ti (lower in r²SCAN than its usual form) and O₂ molecules.", "The relaxed crystal is itself among the listed phases, one from the Materials Project.", "In a wide-gap oxide of Ti, V, Nb, Ta, Mo or W, the gap in r²SCAN is typically 0 to 15% below the measured edge of absorption, by our tests.", "With spin–orbit coupling a gap in r²SCAN is usually too narrow, so it needn't be nearer the real one than the gap without."], "caution": "Some of these results are doubtful; see the notes after them.", "structure": {"cell": {"a": 5.81, "b": 5.876, "c": 10.075, "alpha": 73.4, "beta": 90.15, "gamma": 60.12}, "sites": [["Pb", "1a", 0, 0, 0], ["Pb", "1a", 0.2376, 0.5019, 0.7444], ["Pb", "1a", 0.4798, 0.0087, 0.476], ["Pb", "1a", 0.7277, 0.5178, 0.2364], ["Zr", "1a", 0.1369, 0.6946, 0.3721], ["Zr", "1a", 0.6442, 0.6903, 0.8777], ["Zr", "1a", 0.892, 0.1885, 0.6255], ["Ti", "1a", 0.3901, 0.1994, 0.1219], ["O", "1a", 0.0122, 0.8871, 0.5159], ["O", "1a", 0.0321, 0.3847, 0.0228], ["O", "1a", 0.0361, 0.3901, 0.4848], ["O", "1a", 0.2971, 0.8864, 0.7402], ["O", "1a", 0.3059, 0.9024, 0.2602], ["O", "1a", 0.3111, 0.3876, 0.2541], ["O", "1a", 0.5038, 0.9061, 0.0148], ["O", "1a", 0.5144, 0.39, 0.5116], ["O", "1a", 0.5263, 0.3901, -0.0004], ["O", "1a", 0.7748, 0.9036, 0.2382], ["O", "1a", 0.8227, 0.8853, 0.7706], ["O", "1a", 0.82, 0.3858, 0.7708]], "relaxed_in": "r²SCAN", "before_relaxation": {"source": "a calculated one from the Materials Project", "space_group": "P1", "cell": {"a": 5.867, "b": 5.933, "c": 10.174, "alpha": 73.36, "beta": 89.98, "gamma": 60.37}, "sites": [["Pb", "1a", 0, 0, 0], ["Pb", "1a", 0.2469, 0.5023, 0.7452], ["Pb", "1a", 0.4951, 0.0075, 0.4835], ["Pb", "1a", 0.7432, 0.5148, 0.2394], ["Zr", "1a", 0.1518, 0.6953, 0.3738], ["Zr", "1a", 0.6548, 0.6881, 0.8822], ["Zr", "1a", 0.9047, 0.1893, 0.6283], ["Ti", "1a", 0.401, 0.1964, 0.1267], ["O", "1a", 0.0221, 0.8904, 0.5176], ["O", "1a", 0.0482, 0.3818, 0.0289], ["O", "1a", 0.0501, 0.3915, 0.4884], ["O", "1a", 0.3103, 0.8879, 0.7438], ["O", "1a", 0.3289, 0.9005, 0.2671], ["O", "1a", 0.3342, 0.3839, 0.2581], ["O", "1a", 0.5208, 0.8994, 0.0205], ["O", "1a", 0.5257, 0.3924, 0.5187], ["O", "1a", 0.5428, 0.3825, 0.0017], ["O", "1a", 0.7981, 0.9007, 0.2383], ["O", "1a", 0.8331, 0.8879, 0.7757], ["O", "1a", 0.8359, 0.3884, 0.7729]]}}, "values": {"formation_energy_eV_per_atom": -2.659, "energy_above_hull_meV_per_atom": 35, "cohesive_energy_eV_per_atom": 6.02, "band_gap_eV": 3.17, "density_g_per_cm3": 7.92, "volume_Å3_per_atom": 14.07, "magnetic_order": "none", "formation_energy_with_spin_orbit_eV_per_atom": -2.597, "band_gap_with_spin_orbit_eV": 3.07, "dimensions_of_bonding": 3, "is_polar": true, "nearest_neighbours_Å": {"Ti–O": 1.87, "Zr–O": 2.01, "Pb–O": 2.42}, "neighbours": {"Pb1 and Pb3": "7 O at 2.43 to 2.98 Å [more O from 3.14 Å]", "Pb2 and Pb4": "6 O (3 at 2.42 to 2.49 and 3 at 2.76 to 2.89 Å) [more O from 3.07 Å]", "Zr1, Zr2 and Zr3": "6 O at 2.01 to 2.26 Å [ZrO₆ octahedron, uneven bonds, angles 79 to 101°]", "Ti": "6 O at 1.87 to 2.17 Å [TiO₆ octahedron, uneven bonds, angles 79 to 100°]", "O1, O3, O4, O8, O11 and O12": "2 Zr at 2.01 to 2.18 Å (162 to 164° apart) and 2 Pb (1 at 2.43 to 2.49 and 1 at 2.76 to 2.90 Å)", "O2 and O6": "1 Ti at 1.88 to 1.90 Å, 1 Zr at 2.21 to 2.26 Å and 2 Pb (1 at 2.43 and 1 at 2.82 to 2.87 Å)", "O5 and O10": "1 Zr at 2.03 to 2.05 Å, 1 Ti at 2.08 to 2.17 Å (Zr–O–Ti 165 to 167°) and 3 Pb (1 at 2.42 to 2.44 and 2 at 2.74 to 2.98 Å)", "O7": "1 Zr at 2.04 Å, 1 Ti at 2.12 Å (Zr–O–Ti 165°) and 2 Pb at 2.45 and 2.69 Å", "O9": "1 Ti at 1.87 Å, 1 Zr at 2.25 Å (Ti–O–Zr 167°) and 2 Pb at 2.56 and 2.79 Å"}, "shortest_distances_of_other_pairs_Å": {"Pb–Ti": 3.28, "Pb–Zr": 3.3, "Pb–Pb": 3.97}, "lowest_mixture_of_other_formulas": [{"formula": "ZrO2", "space_group": "P2_1/c", "share_of_atoms": 0.45, "formation_energy_eV_per_atom": -3.742, "structure_is_from": "the Materials Project"}, {"formula": "PbO", "space_group": "P4/nmm", "share_of_atoms": 0.3, "formation_energy_eV_per_atom": -1.248, "structure_is_from": "the Materials Project"}, {"formula": "PbTiO3", "space_group": "P4mm", "share_of_atoms": 0.25, "formation_energy_eV_per_atom": -2.544, "structure_is_from": "the Materials Project"}], "energy_above_that_mixture_meV_per_atom": 35}, "notes_on_the_results": {"notes": ["Through its 6 to 7 O, each Pb shares faces with 0 to 1 Zr and 0 to 1 Ti, edges with 0 to 2 Pb, 2 to 3 Zr and 0 to 1 Ti, and corners with 4 to 7 Pb, 1 to 2 Zr and 0 to 2 Ti. Through its 6 O, Zr1 shares a face with 1 Pb, edges with 5 Pb, and corners with 1 Pb, 3 Zr (Zr–O–Zr 162 to 164°) and 3 Ti. Through its 6 O, Zr2 shares a face with 1 Pb, edges with 3 Pb, and corners with 3 Pb, 3 Zr (Zr–O–Zr 162 to 163°) and 3 Ti. Through its 6 O, Zr3 shares a face with 1 Pb, edges with 3 Pb, and corners with 3 Pb and 6 Zr (Zr–O–Zr 162 to 164°). Through its 6 O, Ti shares faces with 3 Pb, an edge with 1 Pb, and corners with 3 Pb and 6 Zr.", "Another structure of this formula, one from the Materials Project in space group Pm, lies 4 meV per atom below the crystal, which counts as a tie, and has nearly the same volume.", "No moments survive from a start with parallel spins.", "Whether the band gap is direct is left open, since the calculated cell is nearly 4 copies of a smaller one, whose bands it folds together."]}, "run_times": {"relaxation_and_ground_state": ["The learned potential PET-MAD, first guess at the structure, which DFT may not use (20 atoms): 17 s on 4 vCPUs (Intel Xeon).", "r²SCAN single point, 2 runs (20 atoms): 11 s (32 k-points, spin-polarised) and 25 s (168 k-points) on 16 vCPUs (AMD EPYC).", "r²SCAN single point (20 atoms, 24 k-points): 13 s on 4 vCPUs (AMD EPYC).", "r²SCAN relaxation (20 atoms, 32 k-points, 10 steps): 22 s on 16 vCPUs (AMD EPYC).", "r²SCAN single point with band energies, 2 runs (20 atoms, 32 k-points): 15 s (bands at 51 k-points) and 23 s (bands at 145 k-points) on 16 vCPUs (AMD EPYC).", "r²SCAN+SOC single point with band energies, 2 runs (20 atoms, 24 k-points): 29 s (bands at 11 k-points) and 48 s (with a search for the band edges over many further k-points) on 16 vCPUs (AMD EPYC).", "Together these used 48 vCPU-minutes."]}}